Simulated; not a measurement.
{"formula": "PdCuGa4", "space_group": "I4/mcm", "property": "electric field gradients and quadrupole couplings", "method": {"name": "r²SCAN", "program": "our DFT code", "known_error": "In our tests on 74 crystals, 83 quadrupole couplings of various elements lay typically 10% from the measured ones, and within 25% four times in five, though small ones can be far off."}, "notes": ["The gradients are for atoms at rest. Vzz is the tensor's principal value of largest size. A coupling is the size of eQVzz/h, for the isotope's tabulated quadrupole moment Q (Stone, IAEA, INDC(NDS)-0833, 2021).", "The gradient at Pd is what is left of large parts that cancel. In our repeats of gradients over 0.3 × 10²¹ V/m² that passed our other checks, our DFT code's and VASP's sizes differed by over a quarter at 3 of 36 sites of Pd and 12 of 55 of Pt."], "caution": "Some of these results are doubtful; see the notes after them.", "structure": {"cell": {"a": 6.081, "c": 10.29}, "sites": [["Pd", "4a", 0, 0, 0.25], ["Cu", "4c", 0, 0, 0], ["Ga", "16l", 0.153, 0.653, 0.1297]], "relaxed_in": "r²SCAN", "starting_structure": "a calculated one from the Alexandria database"}, "values": {"sites": {"Pd": {"Vzz_1e21_V_per_m2": -3.58, "asymmetry": 0.0, "isotope": "105Pd", "quadrupole_coupling_size_MHz": 57.1, "highest_NQR_line_MHz": 17.1}, "Cu": {"Vzz_1e21_V_per_m2": -4.54, "asymmetry": 0.0, "Vzz_axis": "along c (towards a neighbouring Pd)", "isotope": "63Cu", "quadrupole_coupling_size_MHz": 24.1, "highest_NQR_line_MHz": 12.1}, "Ga": {"Vzz_1e21_V_per_m2": -3.48, "asymmetry": 0.4, "isotope": "69Ga", "quadrupole_coupling_size_MHz": 14.4, "highest_NQR_line_MHz": 7.39}}}, "ground_state": {"method": "r²SCAN", "program": "our DFT code", "energy_above_hull_meV_per_atom": 66, "magnetic_order": "none"}, "notes_on_the_results": {"notes": ["By Löwdin's projections, Cu's d orbitals hold 9.70 electrons, and dxy + dx²−y² − (dxz + dyz)/2 − dz² is −0.01, with z along the axis of Vzz. These counts move charge from anions to cations, so they compare only between sites with like neighbours, and to about 0.03 electron. A positive imbalance makes Vzz more positive, but uneven p orbitals, which aren't counted, often outweigh it.", "At Pd and Ga, a coarser mesh of k-points may change the gradient by up to a quarter, or by 0.04 × 10²¹ V/m² where it is small."]}, "run_times": {"this_property": ["Our DFT code, r²SCAN single point with electric field gradients (12 atoms, 1,024 k-points): 13 s on 16 vCPUs (AMD EPYC).", "Our DFT code, r²SCAN single point with electric field gradients (12 atoms, 8×8×8 k-mesh): 23 s on 4 vCPUs (AMD EPYC).", "Our DFT code, r²SCAN single point (12 atoms, 8×8×8 k-mesh): 42 s on 4 vCPUs (AMD EPYC).", "Together these used 7.8 vCPU-minutes."]}}